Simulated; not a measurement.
{"formula": "SrEuTiO4", "space_group": "I4mm", "property": "electric field gradients and quadrupole couplings", "method": {"name": "r²SCAN", "program": "dft", "known_error": "In our tests on 74 crystals, none a known magnet or with a U, 83 quadrupole couplings lay typically 10% from the measured ones, but small ones can be far off, and in four salts with nearly degenerate d orbitals Fe's Mössbauer splittings were mostly 1.6 to 3 times too large."}, "notes": ["The gradients are for atoms at rest. Vzz is the tensor's principal value of largest size. A coupling is the size of eQVzz/h, for the isotope's tabulated quadrupole moment Q (Stone, IAEA, INDC(NDS)-0833, 2021). A site's number counts its element's sites in the structure's order.", "Spin–orbit coupling is left out, which can move the gradients at and beside Eu. In our tests it moved some heavy elements' by next to nothing, and Bi's in Bi₂Se₃ by over half.", "We haven't compared a gradient at Eu with measurement, so the known error doesn't cover it.", "The gradients are those of the magnetic state, whose order, uneven filling of the orbitals or slight distortion can give a site a gradient or an asymmetry that the structure's symmetry forbids. Where it makes a site's atoms differ, the largest is given. An NQR line leaves out the hyperfine field of that order, which would split it.", "The remaining notes are on the crystal's structure and ground state.", "r²SCAN can make the volume of a compound of divalent Eu 5% too small.", "r²SCAN puts europium's filled 4f states too high, so the real gap may be much wider than r²SCAN's.", "r²SCAN can choose the wrong magnetic order, or give one to a crystal that really has none."], "caution": "Some of these results are doubtful; see the notes after them.", "values": {"sites": {"Sr": {"Vzz_1e21_V_per_m2": -5.01, "asymmetry": 0.0, "isotope": "87Sr", "quadrupole_coupling_size_MHz": 37.0, "highest_NQR_line_MHz": 6.16}, "Eu": {"Vzz_1e21_V_per_m2": -11.0, "asymmetry": 0.0, "isotope": "151Eu", "quadrupole_coupling_size_MHz": 241, "highest_NQR_line_MHz": 72.2}, "Ti": {"Vzz_1e21_V_per_m2": 1.46, "asymmetry": 0.0, "Vzz_axis": "along c (towards a neighbouring O)", "isotope": "49Ti", "quadrupole_coupling_size_MHz": 8.75, "highest_NQR_line_MHz": 1.87}, "O1": {"Vzz_1e21_V_per_m2": -0.33, "asymmetry": 0.01, "isotope": "17O", "quadrupole_coupling_size_MHz": 0.202, "highest_NQR_line_MHz": 0.061}, "O2": {"Vzz_1e21_V_per_m2": -1.26, "asymmetry": 0.0, "isotope": "17O", "quadrupole_coupling_size_MHz": 0.78, "highest_NQR_line_MHz": 0.234}, "O3": {"Vzz_1e21_V_per_m2": -0.66, "asymmetry": 0.84, "isotope": "17O", "quadrupole_coupling_size_MHz": 0.41, "highest_NQR_line_MHz": 0.111}}}, "structure": {"cell": {"a": 3.887, "c": 12.443}, "sites": [["Sr", "2a", 0, 0, 0], ["Eu", "2a", 0, 0, 0.2885], ["Ti", "2a", 0, 0, 0.6454], ["O", "2a", 0, 0, 0.4841], ["O", "2a", 0, 0, 0.8057], ["O", "4b", 0, 0.5, 0.1475]], "relaxed_in": "r²SCAN", "starting_structure": "a calculated one, made by putting other elements into a structure from the Materials Project or the Crystallography Open Database and relaxing it with the learned potential PET-OMat"}, "ground_state": {"method": "r²SCAN", "program": "dft", "energy_above_hull_meV_per_atom": 0, "magnetic_order": "antiferromagnetic"}, "notes_on_the_results": {"notes": ["Where the asymmetry is near 1, Vzz's sign and axis say little."]}, "run_times": {"this_property": ["r²SCAN single point with electric field gradients (14 atoms, 512 k-points, spin-polarised): 56 s on 16 vCPUs (AMD EPYC)."]}}